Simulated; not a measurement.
{"formula": "Sb2S6O21", "space_group": "P-1", "property": "point defect", "of": {"defect": "O vacancy", "site": ["O", "2i", 0.3799, 0.092, 0.0929]}, "method": {"name": "DD-RSH-CAM supercell at one k-point, with the atoms held where r²SCAN+rVV10 left them after a search in PBEsol, and corrected for its size", "program": "VASP 6.6.1, with our DFT code for the band gap and the permittivities, and pydefect 0.10.1 for the correction", "known_error": "Seven anion vacancies' levels were 0.2 eV from measured ones on average."}, "notes": ["Only the nearest neighbours are listed, so longer bonds may be left out.", "In our tests on nine oxides of Zn, Cd or main-group metals, DD-RSH-CAM's gap was always wider than the measured one, by 0.7 eV on average. So this gap may be too wide, and levels may lie nearer one edge or both than is given.", "The remaining notes are on the crystal's structure and ground state.", "The gap in r²SCAN+rVV10 is typically 20 to 30% too narrow, by our tests.", "With spin–orbit coupling a gap in r²SCAN+rVV10 is usually too narrow, so it needn't be nearer the real one than the gap without."], "caution": "Some of these results are doubtful; see the notes after them.", "values": {"host_band_gap_eV": 8.03, "stable_charges": null, "transition_levels": [{"charges": "+2/0", "above_valence_band_eV": 3.11, "below_conduction_band_eV": 4.92}, {"charges": "0/-2", "above_valence_band_eV": null, "below_conduction_band_eV": null}]}, "structure": {"cell": {"a": 6.625, "b": 9.602, "c": 12.172, "alpha": 87.78, "beta": 83.79, "gamma": 83.77}, "sites": [["Sb", "2i", 0.211, 0.4079, 0.2856], ["Sb", "2i", 0.2356, 0.0819, 0.7436], ["S", "2i", 0.0878, 0.3231, 0.9243], ["S", "2i", 0.1097, 0.7005, 0.4563], ["S", "2i", 0.2863, 0.0247, 0.2078], ["S", "2i", 0.3464, 0.4357, 0.7556], ["S", "2i", 0.4301, 0.8091, 0.9096], ["S", "2i", 0.4722, 0.7721, 0.5469], ["O", "2i", 0.0026, 0.2937, 0.4357], ["O", "2i", 0.0548, 0.3405, 0.0404], ["O", "2i", 0.0667, 0.6255, 0.1454], ["O", "2i", 0.0818, 0.8239, 0.3876], ["O", "2i", 0.0891, 0.5694, 0.4009], ["O", "2i", 0.1129, 0.9655, 0.176], ["O", "2i", 0.1753, 0.1752, 0.8983], ["O", "2i", 0.2331, 0.5619, 0.7216], ["O", "2i", 0.2485, 0.1334, 0.2879], ["O", "2i", 0.272, 0.8993, 0.8556], ["O", "2i", 0.287, 0.4109, 0.8865], ["O", "2i", 0.299, 0.311, 0.7024], ["O", "2i", 0.3269, 0.8427, 0.6272], ["O", "2i", 0.3511, 0.6753, 0.4738], ["O", "2i", 0.3797, 0.7828, 0.0238], ["O", "2i", 0.3799, 0.092, 0.0929], ["O", "2i", 0.4093, 0.1442, 0.5287], ["O", "2i", 0.4009, 0.3499, 0.4057], ["O", "2i", 0.4305, 0.562, 0.2495], ["O", "2i", 0.448, 0.9139, 0.2375], ["O", "2i", 0.4889, 0.311, 0.1562]], "relaxed_in": "r²SCAN+rVV10", "starting_structure": "a measured one from the Crystallography Open Database"}, "ground_state": {"method": "r²SCAN+rVV10", "program": "our DFT code", "energy_above_hull_meV_per_atom": 0, "magnetic_order": "none"}, "notes_on_the_results": {"notes": ["Charges from +2 to −2 were calculated, in a supercell of 116 atoms whose images lie 11.1 Å apart. There, at one mean-value k-point, away from Γ, VASP relaxed 15 defect structures with PBEsol, and then, with r²SCAN+rVV10, the best at each charge that the defect held. A relaxation stops, often at its first step in the second functional, once it is predicted to gain under 4 meV more in the first or 8 meV in the second, and that gain is counted. One that runs out of steps may have up to 50 meV left. The size correction (after Kumagai and Oba) uses a static permittivity of 7 to 22 by axis. Of three sites it is on the one that is lowest at a charge of +2, by 1.20 and 1.37 eV in PBEsol. Its other charges were started only there, and on another site its levels may differ. Of the 21 sites that O has, only three were calculated.", "VASP then ran DD-RSH-CAM on five of the defect's structures and on the perfect cell, with the atoms held. Those are the states that were stable in r²SCAN or might become so, and the hybrid hasn't tested any other charge. The valence-band top is the perfect cell's highest level, moved by r²SCAN's step from its k-point to the true top, and the gap of 8.0 eV is DD-RSH-CAM's by our DFT code. These values leave out spin–orbit coupling, which narrows the ground state's gap by 0.16 eV. DD-RSH-CAM's share of exact exchange falls from 100% at short range to 34% at long range, which is the inverse of the crystal's electronic permittivity, and is half way between at 0.4 Å.", "The study in r²SCAN has these doubts. At a charge of −2, but for the move of the conduction-band bottom to HSE06's, electrons are bound hardly more deeply than in the perfect crystal, if at all, and may lie on the host. So that charge isn't counted. Whether a charge more negative than 0 is stable isn't known, since that turns on an energy that this method can't give. The hybrid ran only on its structures, so a level beside a charge of −2 isn't settled here either.", "As the Fermi level rises through the gap, the defect's charge seems to go from +2 to 0, then −2. (+2/0) lies 3.11 eV above the valence-band top and 4.92 eV below the conduction-band bottom. It takes more than one electron at once (negative U), and there the charge +1 lies 0.73 eV higher. (0/−2) isn't settled, and came out 4.59 eV above the valence-band top and 3.44 eV below the conduction-band bottom. It takes more than one electron at once (negative U), and there the charge −1 lies 0.80 eV higher.", "Counting from the valence-band top, the study from r²SCAN+rVV10's energies, in HSE06's gap of 6.0 eV, has (+2/0) at 1.78 eV; (0/−2) at 3.19 eV. That puts (+2/0) 4.20 eV and (0/−2) 2.78 eV below HSE06's conduction-band bottom. Not all of that study's levels are settled.", "At a charge of +2, one S atom nearby moves 1.1 Å away from the site, and then has 4 O at 1.42 to 1.71 Å. At a charge of 0, its 2 nearest S (at first 1.61 to 1.65 Å away) move about 0.2 Å inwards. At a charge of −2, its 2 nearest S (at first 1.61 to 1.65 Å away) move by up to 0.3 Å inwards.", "At a charge of +2, DD-RSH-CAM leaves a force of 2.6 eV/Å, net of any in the perfect cell, on an atom, so that state might gain up to some tenths of an eV by relaxing.", "The remaining notes are on the crystal's structure and ground state.", "The ground state's band edges weren't searched for again with spin–orbit coupling, so its gap with that may be too wide."]}, "run_times": {"this_property": ["Our DFT code, r²SCAN DFPT permittivity and Born charges with their ground state (58 atoms, 12 k-points, further k-points of its own for the field's response): 43 s on 16 vCPUs (AMD EPYC).", "Our DFT code, RPA@r²SCAN dielectric matrix at one q-point with its ground state (58 atoms, 2 k-points, 3,191 empty bands, 100 eV screening cutoff): 5.2 min on 16 vCPUs (AMD EPYC).", "Our DFT code, DD-RSH-CAM single point (58 atoms, 8 k-points): 4.2 min on 32 vCPUs (AMD EPYC).", "Our DFT code, DD-RSH-CAM's screened stand-in single point with band energies (58 atoms, 8 k-points, bands at 4 k-points): 7.3 min on 32 vCPUs (AMD EPYC).", "Our DFT code, r²SCAN single point, 2 runs (58 atoms): 12 s (12 k-points) and 37 s (60 k-points) on 16 vCPUs (AMD EPYC).", "Our DFT code, r²SCAN single point with band energies, 3 runs (58 atoms): from 29 s (30 k-points, bands at 4 k-points) to 54 s (12 k-points, bands at 87 k-points) on 16 vCPUs (AMD EPYC), summing to 2.1 min.", "Our DFT code, HSE06 single point with band energies (58 atoms, 8 k-points, bands at 4 k-points): 6.4 min on 32 vCPUs (AMD EPYC).", "Our DFT code, r²SCAN DFPT Γ-point phonons, permittivity and Born charges with their ground state (58 atoms, 12 k-points, further k-points of its own for the field's response): 4.3 min on 16 vCPUs (AMD EPYC).", "pydefect, finite-size charge corrections, 20 runs: 2 to 4 s each on 4 vCPUs, summing to 61 s.", "Its runs, timed or not, include those on the perfect crystal, and the semilocal search for the defect's structures."]}}